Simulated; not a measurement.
{"formula": "SrCa2Ti2O7", "space_group": "P4_2/mnm", "property": "spin–orbit splittings at the band edges", "method": {"name": "r²SCAN with spin–orbit coupling", "program": "dft", "known_error": "In our tests on 11 semiconductors with no atom heavier than tellurium, r²SCAN's split-off energies were typically 5% under the measured ones (in Carrier and Wei, arXiv:cond-mat/0403409), while its gaps are usually too narrow, and its spin splittings have had only one test against measurement (Sakano et al., arXiv:1205.3005)."}, "notes": ["The bands, and so the gap, were made self-consistent with spin–orbit coupling, with no atom moved.", "The crystal has an inversion, which with time reversal keeps every level twofold, so no band's spins are split.", "The remaining notes are on the crystal's structure and ground state.", "The gap in r²SCAN is typically 20 to 30% too narrow, by our tests."], "values": {"r²SCAN_gap_without_the_coupling_eV": 2.47, "r²SCAN_gap_with_the_coupling_eV": 2.47, "valence_top_at": "Γ", "conduction_bottom_at": "Γ", "valence_spin_splitting_meV": 0, "valence_spin_splitting_coefficient_α_eV_Å": 0, "conduction_spin_splitting_meV": 0, "conduction_spin_splitting_coefficient_α_eV_Å": 0}, "structure": {"cell": {"a": 5.501, "c": 19.355}, "sites": [["Sr", "4f", 0.2479, 0.2479, 0], ["Ca", "8j", 0.2311, 0.2311, 0.1859], ["Ti", "8j", 0.2483, 0.2483, 0.397], ["O", "4e", 0, 0, 0.0885], ["O", "4e", 0, 0, 0.3835], ["O", "4g", 0.2809, 0.7191, 0], ["O", "8h", 0, 0.5, 0.1018], ["O", "8j", 0.2935, 0.2935, 0.2998]], "relaxed_in": "r²SCAN", "starting_structure": "a calculated one from the Open Quantum Materials Database"}, "ground_state": {"method": "r²SCAN", "program": "dft", "energy_above_hull_meV_per_atom": 10, "magnetic_order": "none"}, "notes_on_the_results": {"notes": ["Without the coupling, neither edge is a threefold level that lies clear of the other bands, so no split-off energy is given."]}, "run_times": {"this_property": ["r²SCAN+SOC single point with band energies (48 atoms, 16 k-points, with a search for the band edges over many further k-points): 47 s on 16 vCPUs (Intel Xeon)."]}}